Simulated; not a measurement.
{"formula": "Zr2RhIrBi2", "space_group": "Pm", "property": "band gap", "method": {"name": "HSE06, without phonons or spin–orbit coupling, but for the values that name the coupling", "program": "dft", "known_error": "In our tests on 13 compounds of Ru, Rh or Os without moments, to which it gave under 2.3 eV, HSE06's gap was always wider than the measured one, by 0.35 eV on average."}, "notes": ["The change that spin–orbit coupling makes to the gap is from HSE06 made self-consistent with it."], "caution": "The crystal's structure or ground state is in some doubt; see the notes after the results.", "values": {"band_gap_eV": 1.27, "gap_type": "direct", "valence_top_at": "Γ", "conduction_bottom_at": "Γ", "least_direct_gap_eV": 1.27, "band_gap_with_spin_orbit_eV": 1.18, "least_direct_gap_with_spin_orbit_eV": 1.18}, "structure": {"cell": {"a": 7.871, "b": 4.544, "c": 15.067, "beta": 100.01}, "sites": [["Zr", "1a", 0, 0, 0], ["Zr", "1a", 0.249, 0, 0.749], ["Zr", "1a", 0.4984, 0, 0.4986], ["Zr", "1a", 0.7494, 0, 0.2493], ["Zr", "1b", 0.002, 0.5, 0.5001], ["Zr", "1b", 0.2513, 0.5, 0.2501], ["Zr", "1b", 0.5012, 0.5, 0.0001], ["Zr", "1b", 0.7519, 0.5, 0.7498], ["Rh", "1a", 0.0628, 0, 0.1879], ["Rh", "1a", 0.5632, 0, 0.6868], ["Rh", "1a", 0.8128, 0, 0.4366], ["Rh", "1b", 0.5635, 0.5, 0.1878], ["Ir", "1a", 0.3128, 0, 0.9371], ["Ir", "1b", 0.0625, 0.5, 0.687], ["Ir", "1b", 0.3124, 0.5, 0.4367], ["Ir", "1b", 0.8131, 0.5, 0.9369], ["Bi", "1a", 0.122, 0, 0.3737], ["Bi", "1a", 0.3755, 0, 0.1261], ["Bi", "1a", 0.6245, 0, 0.8732], ["Bi", "1a", 0.8719, 0, 0.623], ["Bi", "1b", 0.1261, 0.5, 0.8749], ["Bi", "1b", 0.3787, 0.5, 0.6255], ["Bi", "1b", 0.6282, 0.5, 0.3745], ["Bi", "1b", 0.8763, 0.5, 0.1261]], "relaxed_in": "r²SCAN", "starting_structure": "a calculated one from the Open Quantum Materials Database"}, "ground_state": {"method": "r²SCAN", "program": "dft", "energy_above_hull_meV_per_atom": 0, "band_gap_eV": 0.97, "band_gap_with_spin_orbit_eV": 0.88, "magnetic_order": "none"}, "notes_on_the_results": {"notes": ["The coupling changes the ground state's gap by at most a third, and on average narrows its direct gaps by under a third of the least one, so the bands are taken not to be inverted by it.", "The remaining notes are on the crystal's structure and ground state.", "The ground state's band edges weren't searched for again with spin–orbit coupling, so its gap with that may be too wide."]}, "run_times": {"this_property": ["HSE06 single point with band energies (24 atoms, 32 k-points, bands at 4 k-points): 67 s on 32 vCPUs (AMD EPYC).", "HSE06 single point with band energies, 2 runs (24 atoms): 44 s (8 k-points, bands at 4 k-points) and 84 s (18 k-points, bands at 6 k-points) on 16 vCPUs (AMD EPYC).", "HSE06+SOC single point (24 atoms, 18 k-points): 5.1 min on 32 vCPUs (AMD EPYC).", "Together these used 3.9 vCPU-hours."]}}